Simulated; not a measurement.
{"formula": "Ca2PdAl3", "space_group": "P6_3/mmc", "property": "surface energy and work function", "of": {"face": "(1 0 -1 1)", "terminations": ["Al, with Pd at 0.33 Å beneath it as cut", "Ca, with Ca at 0.71 Å and 2 Al at 1.30 Å beneath it as cut"]}, "method": {"name": "r²SCAN on a slab", "program": "dft", "known_error": "In our r²SCAN tests, work functions were 0.2 eV too low on average and up to 0.7 (37 faces of 16 crystals), and five elements' mean surface energies within 21% of measurement; compounds' are untested."}, "notes": ["The surface stress is rough: in our test on one face of a metal, it went from 0.8 to 1.9 N/m with the mesh and the thickness.", "The cut breaks 24.7 Ca–Al (3.20 to 3.27 Å), 8.8 Ca–Ca (3.40 Å), 8.8 Ca–Pd (3.27 Å), 7.1 Al–Al (2.74 to 2.85 Å) and 5.3 Pd–Al (2.73 Å) bonds per nm², for the two new faces together.", "The slab's two sides differ, so its energy and stress are their means, and any pair of numbers is in the order of the terminations.", "The slab is bare and stoichiometric. A learned potential (PET-OMat) chose its cut and starting positions, from which r²SCAN relaxed it, with its middle held. A reconstruction may have been missed, and no other thickness was tried."], "values": {"mean_surface_energy_J_per_m2": 1.11, "work_function_eV": [3.66, 2.2], "mean_tensile_surface_stress_averaged_over_directions_N_per_m": 1.1, "outer_atoms_move_out_from_slab_middle_A": [{"Al": -0.2}, {"Ca": -0.06}]}, "structure": {"cell": {"a": 5.593, "c": 8.895}, "sites": [["Ca", "4f", "1/3", "2/3", 0.0589], ["Pd", "2a", 0, 0, 0], ["Al", "6h", 0.8365, 0.673, 0.25]], "relaxed_in": "r²SCAN", "starting_structure": "a calculated one from the Alexandria database", "slab": {"atoms": 36, "thickness_A": 12.8, "surface_cell": {"a": 5.59, "b": 10.51, "gamma": 74.6}}}, "ground_state": {"method": "r²SCAN", "program": "dft", "energy_above_hull_meV_per_atom": 0, "magnetic_order": "none"}, "notes_on_the_results": {"notes": ["Another cut of this face gives 1.09 J/m²."]}, "run_times": {"this_property": ["The learned potential PET-OMat, first guess at the structure, which DFT may not use (12 atoms): 11 s on 4 vCPUs (AMD EPYC).", "The learned potential PET-OMat, screening and relaxations of candidate slabs, 3 runs (at most 112 atoms): from 54 s (1 face) to 4.0 min (12 faces) on 16 vCPUs (AMD EPYC), summing to 6.1 min.", "r²SCAN relaxation in a fixed cell, 5 runs (cell with vacuum): from 11 s (24 atoms, 49 k-points, 4 steps) to 2.0 min (48 atoms, 28 k-points, 4 steps) on 16 vCPUs, summing to 6.1 min.", "r²SCAN single point, 9 runs: from 21 s (24 atoms, 100 k-points, cell with vacuum) to 2.2 min (48 atoms, 60 k-points, cell with vacuum) on 16 vCPUs, summing to 8.7 min.", "r²SCAN single point (12 atoms, 800 k-points): 36 s on 4 vCPUs (Intel Xeon).", "Together these used 5.6 vCPU-hours.", "These runs were for 5 cuts of its faces together."]}}